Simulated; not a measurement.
{"property": "capture of carriers at a defect's level", "host": "β-Ga₂O₃", "formula": "Ga2O3", "space_group": "C2/m", "defect": "Be on a site of Ga next to Ti on a site of Ga", "symbol": "Be_Ga–Ti_Ga", "level": "(0/-1)", "lies_on": "site 1 of Ga's 2 kinds (4 O at a mean 1.84 Å in the crystal) and site 2 of Ga's 2 kinds (6 O at a mean 2.00 Å in the crystal)", "method": "Every value is calculated by DFT, and not measured, in our plane-wave PAW DFT code. Each is under its method's name: the screened hybrid HSE06; DD-r²SCAN, which is r²SCAN with a share of 1/ε∞ = 0.265 of unscreened exact exchange; the middle-range hybrid HISS; or plain r²SCAN, whose gap is too narrow. The cell has 170 sites, on r²SCAN's lattice, with one mean-value k-point and smooth cutoffs centred on 510 eV (HSE06 and HISS) and 540 eV (DD-r²SCAN and r²SCAN). Each charge's start came from a search of many sites, shapes and spins in r²SCAN and HSE06, on an earlier build. HSE06 relaxed those starts. To find two states that a downhill path joins, one charge's structure is then given the other charge and relaxed. Each method relaxed both states at those spins, and followed each along the line through the minima, with closed shells kept unpolarised. Lower electronic states were searched for at both minima's structures, and not at the other points. The points take a looser SCF tolerance than the default, which moved a test's energy by under 0.2 meV. Where the carrier leaves its orbital on the defect, the difference of the two curves is extended as a straight line. Levels have Kumagai and Oba's correction (Phys. Rev. B 89, 195205), and count from that method's own band edges. The ions beyond the cell are added, as a second vibration that a point charge displaces, to the relaxation energies, Huang–Rhys factors, light, barriers and cross-sections. Cross-sections follow Alkauskas, Yan and Van de Walle (Phys. Rev. B 90, 075202), on each method's anharmonic curves. All take HSE06's electron–phonon coupling with the bands within 26 meV of the edge, uncorrected for the cell's charge, and a point charge's Sommerfeld factor at HSE06's harmonic mean mass. That analysis is by our own code. There is no spin–orbit coupling, dispersion term, vibrational entropy or narrowing of the gap by vibrations.", "lab_check": {"result": "This kind missed most of the marks that were set before it was compared with measurements. Only its levels passed. The figures are HSE06's, mostly for Si, Ge and GaN, and no gate oxide or silicon nitride was checked.", "levels": "Passed in HSE06 and DD-r²SCAN, and missed in the other two. 55 of 57 were found, and missed by 0.13 eV on average (10% of the gap), and by up to 0.67. DD-r²SCAN's missed by 0.13, HISS's by 0.18 and r²SCAN's by 0.28. Differences within a host missed by 0.14 eV, which is 90% of their mean size, though those over 0.2 eV had the right sign in 93% of pairs. The only three in oxides (Ga₂O₃ and ZnO) were all about 0.4 eV too shallow (34 to 71% of their depth). HSE06's gaps of GaN and AlN are 8% too narrow, and the other hybrids' 5 to 16% too wide. Oxides' gaps may be further off.", "relaxation_energies": "Missed. 20 were too large by 0.17 eV on average (53% of the measured mean), as an offset and not a factor, and the other hybrids' were larger still. In GaN about 0.07 eV of that comes from how the measured ones are defined. Changes within a host were good to 28%, and those over 0.1 eV had the right sign in 96% of pairs. Ten phonon energies were 37% too low, largely as they leave out the ions beyond the cell.", "light": "Missed. All 16 energies were too low, by 0.45 eV on average (17%; DD-r²SCAN's missed by 12% and HISS's by 11%) and by up to 1.3 in ZnO, though changes over 0.2 eV within a host all had the right sign. Ten widths in GaN were within 11% on average, but their order was unreliable.", "cross_sections": "Missed badly. 30 of 44 got a value. The 16 that release under three times their relaxation energy were off by a median factor of 10, and by up to 10⁵. The other 14 were off by a median factor of about 6,000, and by up to 10¹⁰ or more, nearly all too low, as were all 7 at attractive centres.", "barriers": "Missed. The cross-sections' own had a value for only 11, which missed by 0.02 eV on average, or as much as their size. Of the 16 classical barriers on the curves, 8 were under 0.1 eV, and the rest were 0.12 to 2.3 eV. So a high barrier or a small cross-section here doesn't show that the real capture is slow."}, "known_error": "A random sample, of 69 levels of 25 defects, was repeated in HSE06 in a cell about twice as large, at one k-point. In gaps over 2 eV the levels moved by 0.3% of the gap on average, the relaxation energies by 1.5% of their mean and the barriers by 5% of theirs. In narrower gaps those were 1.3%, 7% and 27%, the last mostly in a few cases. Cross-sections typically moved under twofold, but at worst by over 10⁵ (in Ge). By the later, fuller set of those repeats, about one in nine distances between the minima, and one in seven Huang–Rhys factors, moved by 10% or more. Searching 26 crossings in all coordinates changed their barriers by about 20% of their mean, and lowered 5 by over 0.1 eV. In a small cell, VASP's HSE06 repeated 172 sums of the two relaxation energies to 0.3% of their mean in the wider gaps, and to 0.5% in the narrower. In one more it ended in another electronic state, and was 55% higher. A barrier that rests on an extended curve is rough. Searching 61 defects again, with three times the random moves, found a lower state at 7 of their 183 stable charges (4%).", "definitions": "Q is the mass-weighted distance along the straight line from the higher charge's minimum (x = 0) to the lower's (x = 1). A charge's relaxation energy is its energy at the other's structure above its own minimum. Its phonon energy is from the cell's curvature along Q about that minimum, and its Huang–Rhys factor counts the phonons in its relaxation. A barrier on the curves is the least classical energy at which the two states meet, with the carrier at its band's edge. Tunnelling or a crossing off the line can make a real activation energy far lower, and a repulsive centre's field adds to it. Marcus's is (released − λ)²/4λ, for the mean relaxation energy λ, where the two are within twofold. A capture is inverted if it releases more than the final charge's relaxation energy. Light's energies are vertical ones, between the level and that band's edge. They're given where they lie in the gap and both charges keep the carrier on the defect, and don't show that it glows. A width is at half height, for a Gaussian. It takes one vibration along the line for all those in the cell, and so is narrower than they would give wherever soft and stiff ones both take part. A cross-section is for direct capture by many phonons alone, into one final structure, and is the coefficient over √(3kT/m), with the density-of-states mass. It leaves out capture through excited or hydrogen-like states, other vibrations, Auger capture and light, so a real one can be far larger. The carrier is taken to be in its band, though many oxides trap holes by themselves. A host's atom between the sites, with an empty site beside it, has sometimes just swung aside by about 1 Å, with its bonds whole. A small v is a vacancy.", "notes_with_values_in_HSE06_unless_they_name_another_method": ["In this host HSE06 traps a hole with no defect, about 0.24 eV from its band's edge. So a defect binds one only by as much as its level is deeper than that.", "Some of these results are doubtful; see the notes after them."], "band_gap_eV": {"HSE06": 4.21, "DD-r²SCAN": 5.54, "HISS": 5.39, "r²SCAN": 3.02}, "level_above_valence_band_eV": {"HSE06": 4.15, "DD-r²SCAN": 4.64, "HISS": 4.37, "r²SCAN": 3.58}, "distance_between_the_minima_u½Å": {"HSE06": 1.89, "DD-r²SCAN": 2.02, "HISS": 2.06, "r²SCAN": 1.63}, "longest_move_of_an_atom_Å": {"HSE06": 0.19, "DD-r²SCAN": 0.26, "HISS": 0.26, "r²SCAN": 0.15}, "part_of_each_relaxation_energy_from_ions_beyond_the_cell_eV": 0.3, "states": [{"charge": 0, "net_spin_μB": 0, "structure_in_HSE06": "One Be lies on a 4-fold site of Ga, with 4 O at 1.61 to 1.91 Å. One Ti lies on a 6-fold site of Ga, with 6 O at 1.78 to 2.26 Å. Those two atoms are 3.28 Å apart.", "relaxation_energy_eV": {"HSE06": 1.2, "DD-r²SCAN": 1.28, "HISS": 1.32, "r²SCAN": 0.94}, "phonon_energy_meV": {"HSE06": 49, "DD-r²SCAN": 49, "HISS": 49, "r²SCAN": 47}, "Huang_Rhys_factor": {"HSE06": 22.0, "DD-r²SCAN": 24.0, "HISS": 25.0, "r²SCAN": 17.0}}, {"charge": -1, "net_spin_μB": 1, "structure_in_HSE06": "One Be lies on a 4-fold site of Ga, with 4 O at 1.65 to 1.84 Å. One Ti lies on a 6-fold site of Ga, with 6 O at 1.97 to 2.20 Å. Those two atoms are 3.21 Å apart.", "relaxation_is_a_rough_one_from_an_extended_curve_in": "HSE06 and r²SCAN", "relaxation_energy_eV": {"HSE06": 1.23, "DD-r²SCAN": 1.37, "HISS": 1.42, "r²SCAN": 0.76}, "phonon_energy_meV": {"HSE06": 49, "DD-r²SCAN": 52, "HISS": 52, "r²SCAN": 35}, "Huang_Rhys_factor": {"HSE06": 23.0, "DD-r²SCAN": 24.0, "HISS": 25.0, "r²SCAN": 17.0}}], "electron_capture": {"reaction": "Be_Ga–Ti_Ga(0) + e⁻ → Be_Ga–Ti_Ga(-1)", "centre": "neutral", "energy_released_eV": {"HSE06": 0.06, "DD-r²SCAN": 0.91, "HISS": 1.02, "r²SCAN": -0.56}, "barrier_rests_on_an_extended_curve_in": "DD-r²SCAN and HISS", "barrier_on_the_curves_eV": {"DD-r²SCAN": 0.05, "HISS": 0.04}, "Marcus's_barrier_eV": {"HSE06": 0.27, "DD-r²SCAN": 0.03, "HISS": 0.02, "r²SCAN": 0.58}, "absorbed_light_that_frees_the_carrier_eV": {"HSE06": 1.26, "DD-r²SCAN": 2.19, "HISS": 2.34, "r²SCAN": 0.38}, "direct_multiphonon_cross_section_at_300_K_cm²": {"HSE06": 1.4e-19, "DD-r²SCAN": 1.6e-15, "HISS": 2.5e-15, "r²SCAN": "under 1e-24"}, "its_range_among_the_hybrids_in_decades": 4.3, "in_HSE06": {"coupling_eV_per_u½Å": 0.048, "coupling_taken_at": "Be_Ga–Ti_Ga(-1)", "Sommerfeld_factor_at_300_K": 1.0, "coefficient_at_300_K_cm³_per_s": 3.2e-12, "cross_section_cm²": {"150 K": 1.2e-21, "450 K": 1.7e-18}, "its_activation_energy_near_300_K_eV": 0.18}}, "hole_capture": {"reaction": "Be_Ga–Ti_Ga(-1) + h⁺ → Be_Ga–Ti_Ga(0)", "centre": "attractive", "energy_released_eV": {"HSE06": 4.15, "DD-r²SCAN": 4.64, "HISS": 4.37, "r²SCAN": 3.58}, "barrier_on_the_curves_eV": {"HSE06": "over 2.5", "DD-r²SCAN": "over 2.5", "HISS": "over 2.5"}, "Marcus's_barrier_eV": {"HSE06": 1.77, "DD-r²SCAN": 2.07, "HISS": 1.64, "r²SCAN": 2.21}, "emitted_light_eV": {"HSE06": 2.95, "DD-r²SCAN": 3.35, "HISS": 3.05, "r²SCAN": 2.65}, "its_width_at_0_K_eV": {"HSE06": 0.58, "DD-r²SCAN": 0.58, "HISS": 0.58, "r²SCAN": 0.57}, "doubts_on_the_cross_section": "In HSE06 the capture releases over three times its relaxation energy, where one vibration gives far too little, and other routes usually take over. An attractive centre often captures much faster through its hydrogen-like states.", "direct_multiphonon_cross_section_at_300_K_cm²": {"HSE06": "under 1e-24", "DD-r²SCAN": "under 1e-24", "HISS": "under 1e-24", "r²SCAN": "under 1e-24"}, "in_HSE06": {"coupling_eV_per_u½Å": 0.013, "coupling_taken_at": "Be_Ga–Ti_Ga(-1)", "Sommerfeld_factor_at_300_K": 28.0}}, "agreement_between_methods": {"the_level_lies": {"in the gap's upper half": "HSE06, DD-r²SCAN and HISS", "outside the gap": "r²SCAN"}, "the_lower_barrier_on_the_curves_is": {"the electron's": "HSE06, DD-r²SCAN, HISS and r²SCAN"}, "the_electron's_capture_is": {"not inverted": "HSE06, DD-r²SCAN, HISS and r²SCAN"}, "the_hole's_capture_is": {"inverted": "HSE06, DD-r²SCAN, HISS and r²SCAN"}, "range_of_λ_among_the_hybrids_as_percent_of_its_mean": 12}, "atoms_in_HSE06": {"orbital_that_takes_the_carrier": "By Löwdin's projections at x = 0.5 and one k-point, which can make like atoms differ, it has 84% on Ti1 (mostly d), and 1% on the half of the atoms that is furthest from the defect.", "bonds_and_near_distances_that_change_most_Å_from_0_to_-1": ["O4–Be1 1.907 → 1.659", "O4–Ti1 1.782 → 1.989", "O3–Be1 1.701 → 1.843", "Ga1–O4 2.031 → 1.907", "O5–Ti1 1.873 → 1.995", "Ga1–O10 2.078 → 2.196"], "columns": "atom | place at x = 0, in Å from the defect's middle | move to x = 1, in Å | moments at x = 0 and 1, in μB | Bader charges likewise", "nearest_atoms": ["Be1 | 0.10 -0.72 1.47 | 0.00 -0.01 -0.19 | 0.00 0.00 | 1.76 1.76", "Ti1 | -0.10 0.72 -1.47 | 0.03 0.05 -0.09 | 0.00 0.87 | 2.41 2.08", "O1 | 0.96 -2.08 1.57 | 0.02 -0.02 0.01 | 0.00 0.00 | -1.45 -1.44", "O2 | 0.97 0.65 1.59 | 0.00 0.01 -0.03 | 0.00 0.00 | -1.45 -1.44", "O3 | -1.23 -0.71 2.53 | -0.02 -0.01 0.00 | 0.00 0.00 | -1.45 -1.42", "O4 | -0.36 -0.67 -0.38 | 0.00 -0.09 0.07 | 0.00 0.02 | -1.26 -1.45", "O5 | -0.39 2.27 -0.46 | -0.06 0.12 0.02 | 0.00 0.02 | -1.28 -1.35", "O6 | 1.82 0.79 -1.31 | 0.05 0.01 0.00 | 0.00 0.00 | -1.31 -1.34", "O7 | -1.97 0.79 -2.27 | -0.03 0.01 -0.04 | 0.00 0.00 | -1.34 -1.37", "O8 | 0.08 -0.70 -3.02 | -0.01 -0.09 -0.01 | 0.00 0.02 | -1.35 -1.36", "O9 | 0.07 2.33 -3.04 | 0.00 0.06 -0.01 | 0.00 0.01 | -1.36 -1.36", "Ga1 | -0.08 -2.25 -1.62 | -0.02 0.05 0.09 | 0.00 0.01 | 2.04 2.03", "O10 | 0.07 -3.75 -3.05 | -0.01 -0.03 0.01 | 0.00 0.00 | -1.35 -1.35"]}, "curves_in_HSE06": {"columns": "x | Q in u½Å | the cell's energy in eV above its own minimum, of Be_Ga–Ti_Ga(0) | of Be_Ga–Ti_Ga(-1). Brackets mark a point that the curve leaves out, as one charge's electrons are changing their state there or before it, and a dash one that wasn't obtained.", "points": ["-1.36 | -2.57 | 2.639 | (3.346)", "-1.05 | -1.98 | 1.434 | (2.155)", "-0.72 | -1.36 | 0.630 | (1.364)", "-0.38 | -0.72 | 0.161 | (0.906)", "0.00 | 0.00 | 0.000 | (0.743)", "0.25 | 0.47 | 0.062 | 0.547", "0.50 | 0.94 | 0.238 | 0.250", "0.75 | 1.42 | 0.520 | 0.063", "1.00 | 1.89 | 0.902 | 0.000", "1.37 | 2.59 | 1.666 | 0.146", "1.75 | 3.31 | 2.706 | 0.618", "2.47 | 4.65 | 5.643 | 2.641"]}, "host_crystal": {"primitive_cell_Å": ["0.0000 3.0398 0.0000", "-1.3888 0.0000 5.6410", "6.1283 -1.5199 0.0022"], "supercell_matrix": [[-2, -2, -1], [-4, 1, 0], [1, -1, -2]], "nearest_image_Å": 12.6, "means_over_directions_in_r²SCAN": {"optical_permittivity": 3.78, "static_permittivity": 11.0, "mean_longitudinal_optical_phonon_meV": 80}, "masses_of_one_band_and_valley_in_HSE06": {"electron": {"density_of_states": 0.27, "harmonic_mean": 0.27}, "hole": {"density_of_states": 3.7, "harmonic_mean": 3.6}}}, "notes_on_the_results": {"notes_with_values_in_HSE06_unless_they_name_another_method": ["This Be_Ga–Ti_Ga(-1) lies 0.09 eV above the lowest that was found at that charge, and so is metastable. The level between the two charges' lowest states is at 4.05 eV from the valence band's edge.", "In DD-r²SCAN and HISS the carrier changes its orbital on the defect between the minima. The curves keep to one orbital, so barriers beyond that change are less sure.", "In r²SCAN the level lies outside the gap, so one of the two charges would give up its carrier to a band."]}, "run_times": ["HSE06 relaxation and search for lower electronic states in our DFT code, 4 runs (170 atoms): 24 to 65 s each on one H100.", "HSE06 in our DFT code: both charges' relaxations, the points of both curves, and the searches for lower electronic states (170 atoms): 220 s on one H100.", "HSE06 relaxation of the perfect supercell, and band edges in the primitive cell, in our DFT code (170 atoms): 19 s on one H200.", "HSE06 electron–phonon couplings with the band edges in our DFT code (170 atoms): 138 s on one H100.", "DD-r²SCAN in our DFT code: both charges' relaxations, the points of both curves, and the searches for lower electronic states (170 atoms): 309 s on one H100.", "DD-r²SCAN relaxation of the perfect supercell, and band edges in the primitive cell, in our DFT code (170 atoms): 17 s on one H200.", "HISS in our DFT code: both charges' relaxations, the points of both curves, and the searches for lower electronic states (170 atoms): 311 s on one H100.", "HISS relaxation of the perfect supercell, and band edges in the primitive cell, in our DFT code (170 atoms): 51 s on one H200.", "r²SCAN in our DFT code: both charges' relaxations, the points of both curves, and the searches for lower electronic states (170 atoms): 2,062 s on 32 vCPUs (AMD EPYC 9755).", "r²SCAN relaxation of the perfect supercell, and band edges in the primitive cell, in our DFT code (170 atoms): 20 s on 32 vCPUs (AMD EPYC)."]}